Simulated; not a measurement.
{"formula": "Cu3AuZn2", "space_group": "C2/c", "property": "orbital make-up of the electronic states", "method": {"name": "r²SCAN, with Löwdin's projections of the states", "program": "our DFT code", "known_error": "In our tests on 61 crystals, our DFT code and VASP agreed within 0.05 eV on a centre and 1 point on a share nine times in ten, but another choice of orbitals often changes a share by 10 to 60% of itself, and typically moves a centre by 0.1 eV, or by 0.3 for an early metal's d and 0.7 for a metal's p."}, "notes": ["Our DFT code projects the states on free atoms' orbitals, made orthogonal by Löwdin's method, and our own script averages over energy, so counts and shares are approximate.", "A shell's centre is the mean energy of the middle 80% of its filled states, over all its element's atoms, and its marks are the means around their 10% and 90% points. Its count includes its share of the bonds, so a formally empty shell has one too.", "In our tests against measurement (in arXiv:1505.05245 and arXiv:2007.11150), r²SCAN put the d states of Zn and Cd 1.6 to 3.2 eV too high.", "Energies are from the Fermi level, and states are counted down to −12 eV, or −17 for Zn 3d. A shell may have gaps between its marks, so its centre is a mean and needn't be a level. Weight in a distant band can pull a mark far out, and the centre too.", "Densities of states are of both spins, and are converged to about 5%, except beside narrow peaks and in dips. Those at the Fermi level are averaged over about 0.1 eV, so beside a steep edge they take in its tail.", "These states are calculated without spin–orbit coupling, which would split Au 5d."], "caution": "Some of these results are doubtful; see the notes after them.", "values": {"filled_shells": {"Cu 3d": {"electrons_per_atom": 9.8, "centre_eV": -3.04, "lower_mark_eV": -4.5, "upper_mark_eV": -2.0}, "Au 5d": {"electrons_per_atom": 9.8, "centre_eV": -5.16, "lower_mark_eV": -6.7, "upper_mark_eV": -2.8}, "Zn 3d": {"electrons_per_atom": 10.0, "centre_eV": -7.71, "lower_mark_eV": -8.2, "upper_mark_eV": -7.0}}, "states_at_the_fermi_level_per_eV_per_atom": 0.33, "mean_states_per_eV_per_atom_in_ranges_from_the_fermi_level": {"−1.5 to 0 eV": 0.32, "−0.3 to 0 eV": 0.31, "0 to 0.3 eV": 0.31, "0 to 1.5 eV": 0.22}, "shares_at_the_fermi_level_percent": {"Cu 3d": 17, "Au 5d": 4, "Zn 3d": 1, "the rest": 78}, "states_at_the_fermi_level_per_eV_per_atom_of_its_element": {"Cu 3d": 0.11, "Au 5d": 0.081, "Zn 3d": 0.007}}, "structure": {"cell": {"a": 6.765, "b": 7.372, "c": 6.571, "beta": 100.66}, "sites": [["Cu", "4e", 0, 0.0795, 0.25], ["Cu", "8f", 0.2288, 0.0884, 0.9992], ["Au", "4e", 0, 0.4227, 0.25], ["Zn", "8f", 0.1255, 0.2409, 0.627]], "relaxed_in": "r²SCAN", "starting_structure": "a calculated one from the Alexandria database"}, "ground_state": {"method": "r²SCAN", "program": "our DFT code", "energy_above_hull_meV_per_atom": 87, "magnetic_order": "none"}, "notes_on_the_results": {"notes": ["Within 1.5 eV of the Fermi level the density of states, per eV and atom and averaged over about 0.1 eV, is highest (0.44) at the lower end of that range. Within 1.5 eV of the Fermi level it is lowest (0.17) at the upper end of that range.", "The rest of the states lies in shells that aren't named, such as most elements' outer s, or in no orbital, as between the atoms. At the Fermi level it is so large that the named shells are a poor description. Most metals' empty p shells aren't projected on, so their neighbours' counts and shares take in part of that weight."]}, "run_times": {"this_property": ["Our DFT code, r²SCAN single point with density of states (12 atoms, 294 k-points, 1,690-point k-mesh for the density of states): 56 s on 16 vCPUs (Intel Xeon)."]}}